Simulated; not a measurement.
{"series": "Ions by the loss of H from MH3(SiH3), in the gas", "what_changes": "the central atom, M", "about": "These values are gathered from the members' own records, and the series may have further members that aren't given here. A pair of members is compared in the methods that have both. The methods disagree on it if two put it in opposite orders, each by more than any stated margin, and it's otherwise too close to tell if one is within that margin. Signs are counted likewise. A percentage is null where the mean size is within the margin. Agreement between methods doesn't show that they're right.", "quantities": [{"quantity": "the threshold at 0 K of dissociative attachment, with the electron on what is lost, in eV", "methods_and_checks": ["A threshold is the least energy that an electron has to bring for the parts at rest, with no barrier or resonance calculated, and a negative one means that the step gives out energy. Single points in PySCF, in a triple-zeta basis with diffuse functions (quadruple zeta for CCSD(T)), on ωB97X-D3(BJ) structures, with a shared spin–orbit shift and, unless the value is vertical, zero-point energy. A member may never have been made. Each ion has the lowest form that any start reached. Other isomers weren't searched for, and may lie lower. Thresholds of attachment aren't checked against measurements."], "members": [{"member": "e⁻ + Si2H6 → Si2H5 + H⁻", "ωB97M-V": 3.03, "PBE0-D3(BJ)": 3.0, "r²SCAN-D4": 2.91, "B2GP-PLYP-D3(BJ)": 3.18, "CCSD(T)": 3.05}, {"member": "e⁻ + GeH3(SiH3) → GeH2(SiH3) + H⁻", "ωB97M-V": 2.68, "PBE0-D3(BJ)": 2.76, "r²SCAN-D4": 2.67, "B2GP-PLYP-D3(BJ)": 2.89, "CCSD(T)": 2.76}, {"member": "e⁻ + SnH3(SiH3) → SnH2(SiH3) + H⁻", "ωB97M-V": 2.37, "PBE0-D3(BJ)": 2.44, "r²SCAN-D4": 2.35, "B2GP-PLYP-D3(BJ)": 2.55, "CCSD(T)": 2.42}], "agreement": {"margin": 0.05, "all methods": {"on_each_member's_sign": {"agree": 3, "disagree": 0}, "on_each_pair's_order": {"agree": 3, "disagree": 0}}, "PBE0-D3(BJ) against ωB97M-V": {"on_each_member's_sign": {"agree": 3, "disagree": 0}, "on_each_pair's_order": {"agree": 3, "disagree": 0}, "mean_difference": 0.04, "mean_absolute_difference_as_percent_of_the_mean_size": 2.2, "mean_absolute_difference_in_changes_between_members_as_percent_of_their_mean_size": 16.7}, "r²SCAN-D4 against ωB97M-V": {"on_each_member's_sign": {"agree": 3, "disagree": 0}, "on_each_pair's_order": {"agree": 3, "disagree": 0}, "mean_difference": -0.05, "mean_absolute_difference_as_percent_of_the_mean_size": 1.9, "mean_absolute_difference_in_changes_between_members_as_percent_of_their_mean_size": 16.7}, "B2GP-PLYP-D3(BJ) against ωB97M-V": {"on_each_member's_sign": {"agree": 3, "disagree": 0}, "on_each_pair's_order": {"agree": 3, "disagree": 0}, "mean_difference": 0.18, "mean_absolute_difference_as_percent_of_the_mean_size": 6.7, "mean_absolute_difference_in_changes_between_members_as_percent_of_their_mean_size": 9.1}, "CCSD(T) against ωB97M-V": {"on_each_member's_sign": {"agree": 3, "disagree": 0}, "on_each_pair's_order": {"agree": 3, "disagree": 0}, "mean_difference": 0.05, "mean_absolute_difference_as_percent_of_the_mean_size": 1.9, "mean_absolute_difference_in_changes_between_members_as_percent_of_their_mean_size": 9.1}}}, {"quantity": "the threshold at 0 K of dissociative ionisation, in eV", "methods_and_checks": ["A threshold is the least energy that an electron has to bring for the parts at rest, with no barrier or resonance calculated, and a negative one means that the step gives out energy. Single points in PySCF, in a triple-zeta basis with diffuse functions (quadruple zeta for CCSD(T)), on ωB97X-D3(BJ) structures, with a shared spin–orbit shift and, unless the value is vertical, zero-point energy. A member may never have been made. Each ion has the lowest form that any start reached. Other isomers weren't searched for, and may lie lower. The check that follows covers only the members that are marked as within it. On 16 measured thresholds of dissociative ionisation (of halomethanes, three hydrides and three carbonyls), ωB97M-V is off by a mean of 0.25 eV (2.1%), which passes the limit of 3% that was set beforehand, as do its trends."], "members": [{"member": "e⁻ + Si2H6 → Si2H5⁺ + H + 2 e⁻", "ωB97M-V": 11.3, "PBE0-D3(BJ)": 11.32, "r²SCAN-D4": 11.43, "B2GP-PLYP-D3(BJ)": 11.24, "CCSD(T)": 11.4}, {"member": "e⁻ + GeH3(SiH3) → GeH2(SiH3)⁺ + H + 2 e⁻", "ωB97M-V": 10.85, "PBE0-D3(BJ)": 10.86, "r²SCAN-D4": 11.01, "B2GP-PLYP-D3(BJ)": 10.82, "CCSD(T)": 11.0}, {"member": "e⁻ + SnH3(SiH3) → SnH2(SiH3)⁺ + H + 2 e⁻", "ωB97M-V": 10.27, "PBE0-D3(BJ)": 10.22, "r²SCAN-D4": 10.34, "B2GP-PLYP-D3(BJ)": 10.18, "CCSD(T)": 10.34}], "agreement": {"margin": 0.05, "all methods": {"on_each_member's_sign": {"agree": 3, "disagree": 0}, "on_each_pair's_order": {"agree": 3, "disagree": 0}}, "PBE0-D3(BJ) against ωB97M-V": {"on_each_member's_sign": {"agree": 3, "disagree": 0}, "on_each_pair's_order": {"agree": 3, "disagree": 0}, "mean_difference": -0.00667, "mean_absolute_difference_as_percent_of_the_mean_size": 0.2, "mean_absolute_difference_in_changes_between_members_as_percent_of_their_mean_size": 6.8}, "r²SCAN-D4 against ωB97M-V": {"on_each_member's_sign": {"agree": 3, "disagree": 0}, "on_each_pair's_order": {"agree": 3, "disagree": 0}, "mean_difference": 0.12, "mean_absolute_difference_as_percent_of_the_mean_size": 1.1, "mean_absolute_difference_in_changes_between_members_as_percent_of_their_mean_size": 8.7}, "B2GP-PLYP-D3(BJ) against ωB97M-V": {"on_each_member's_sign": {"agree": 3, "disagree": 0}, "on_each_pair's_order": {"agree": 3, "disagree": 0}, "mean_difference": -0.06, "mean_absolute_difference_as_percent_of_the_mean_size": 0.6, "mean_absolute_difference_in_changes_between_members_as_percent_of_their_mean_size": 5.8}, "CCSD(T) against ωB97M-V": {"on_each_member's_sign": {"agree": 3, "disagree": 0}, "on_each_pair's_order": {"agree": 3, "disagree": 0}, "mean_difference": 0.107, "mean_absolute_difference_as_percent_of_the_mean_size": 1.0, "mean_absolute_difference_in_changes_between_members_as_percent_of_their_mean_size": 7.8}}}, {"quantity": "the threshold at 0 K of dissociative attachment, with the electron on what remains, in eV", "methods_and_checks": ["A threshold is the least energy that an electron has to bring for the parts at rest, with no barrier or resonance calculated, and a negative one means that the step gives out energy. Single points in PySCF, in a triple-zeta basis with diffuse functions (quadruple zeta for CCSD(T)), on ωB97X-D3(BJ) structures, with a shared spin–orbit shift and, unless the value is vertical, zero-point energy. A member may never have been made. Each ion has the lowest form that any start reached. Other isomers weren't searched for, and may lie lower. Thresholds of attachment aren't checked against measurements."], "members": [{"member": "e⁻ + Si2H6 → Si2H5⁻ + H", "ωB97M-V": 1.91, "PBE0-D3(BJ)": 1.84, "r²SCAN-D4": 1.87, "B2GP-PLYP-D3(BJ)": 2.01, "CCSD(T)": 1.95}, {"member": "e⁻ + GeH3(SiH3) → GeH2(SiH3)⁻ + H", "ωB97M-V": 1.44, "PBE0-D3(BJ)": 1.4, "r²SCAN-D4": 1.4, "B2GP-PLYP-D3(BJ)": 1.51, "CCSD(T)": 1.5}, {"member": "e⁻ + SnH3(SiH3) → SnH2(SiH3)⁻ + H", "ωB97M-V": 0.99, "PBE0-D3(BJ)": 0.91, "r²SCAN-D4": 0.9, "B2GP-PLYP-D3(BJ)": 0.96, "CCSD(T)": 0.97}], "agreement": {"margin": 0.05, "all methods": {"on_each_member's_sign": {"agree": 3, "disagree": 0}, "on_each_pair's_order": {"agree": 3, "disagree": 0}}, "PBE0-D3(BJ) against ωB97M-V": {"on_each_member's_sign": {"agree": 3, "disagree": 0}, "on_each_pair's_order": {"agree": 3, "disagree": 0}, "mean_difference": -0.0633, "mean_absolute_difference_as_percent_of_the_mean_size": 4.4, "mean_absolute_difference_in_changes_between_members_as_percent_of_their_mean_size": 4.3}, "r²SCAN-D4 against ωB97M-V": {"on_each_member's_sign": {"agree": 3, "disagree": 0}, "on_each_pair's_order": {"agree": 3, "disagree": 0}, "mean_difference": -0.0567, "mean_absolute_difference_as_percent_of_the_mean_size": 3.9, "mean_absolute_difference_in_changes_between_members_as_percent_of_their_mean_size": 5.4}, "B2GP-PLYP-D3(BJ) against ωB97M-V": {"on_each_member's_sign": {"agree": 3, "disagree": 0}, "on_each_pair's_order": {"agree": 3, "disagree": 0}, "mean_difference": 0.0467, "mean_absolute_difference_as_percent_of_the_mean_size": 4.6, "mean_absolute_difference_in_changes_between_members_as_percent_of_their_mean_size": 14.1}, "CCSD(T) against ωB97M-V": {"on_each_member's_sign": {"agree": 3, "disagree": 0}, "on_each_pair's_order": {"agree": 3, "disagree": 0}, "mean_difference": 0.0267, "mean_absolute_difference_as_percent_of_the_mean_size": 2.8, "mean_absolute_difference_in_changes_between_members_as_percent_of_their_mean_size": 8.7}}}]}